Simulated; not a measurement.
{"formula": "PdSeO4", "space_group": "C2/c", "property": "point defect", "of": {"defect": "O vacancy", "site": ["O", "8f", 0.1766, 0.0809, 0.7827]}, "method": {"name": "r²SCAN supercell at one k-point, searched from several starting structures in PBEsol, corrected for its size, and set against HSE06's band edges", "program": "VASP 6.6.1, with our DFT code for the band edges and the permittivity, and pydefect 0.10.1 for the correction", "known_error": "Seven anion vacancies' levels were 0.6 eV from measured ones on average; formation energies were 0.5 eV off for Schottky and Frenkel pairs, nearly all in halides, and a like calculation of neutral oxygen vacancies was 0.8 eV off."}, "notes": ["In such a compound of Pd, HSE06's gap may be too wide as well as too narrow, and the levels' depths err with it. The edges' error also passes into the formation energies of charged states, and of those with a shallow or localised carrier.", "The remaining notes are on the crystal's structure and ground state.", "In our tests on compounds of Rh, Ir, Pd, Pt or Au with oxygen or a halogen, the gap in r²SCAN was typically 30 to 50% narrower than HSE06's, which may itself be too wide."], "caution": "Some of these results are doubtful; see the notes after them.", "structure": {"cell": {"a": 7.961, "b": 5.883, "c": 7.925, "beta": 96.81}, "sites": [["Pd", "4c", 0.25, 0.25, 0], ["Se", "4e", 0, 0.0712, 0.25], ["O", "8f", 0.0186, 0.2311, 0.0799], ["O", "8f", 0.1766, 0.0809, 0.7827]], "relaxed_in": "r²SCAN", "starting_structure": "a calculated one from the Materials Project"}, "values": {"host_band_gap_eV": 3.3, "stable_charges": [0, -1], "further_charges_may_be_stable": true, "transition_levels": [{"charges": "0/-1", "above_valence_band_eV": 2.25, "below_conduction_band_eV": 1.05}], "formation_energy_with_fermi_level_at_valence_band_top_eV": {"0": 0.84, "-1": 3.09}, "formation_energy_with_fermi_level_in_mid_gap_eV": 0.84, "growth_for_these_energies": {"chemical_potentials_from_elements_at_0_K_eV": {"O": -0.14}, "in_equilibrium_with": ["the phases into which the crystal would decompose, in its place", "solid PdO₂ (structure by analogy)", "solid Pd₂O₃ from OQMD"]}, "unpaired_electrons": {"0": 0, "-1": 1}, "capture_of_a_carrier": {"charge_before": -1, "captures": "hole", "zero_phonon_line_eV": 2.25, "relaxation_energy_eV": 0.5, "mean_phonon_energy_meV": 56, "huang_rhys_factor": 8.9, "classical_barrier_to_nonradiative_capture_eV": 1.55, "emission_peak_if_radiative_eV": 1.75, "emission_width_at_300_K_eV": 0.44}}, "ground_state": {"method": "r²SCAN", "program": "our DFT code", "energy_above_hull_meV_per_atom": 77, "magnetic_order": "none"}, "notes_on_the_results": {"notes": ["Charges from +2 to −2 were calculated, in a supercell of 48 atoms whose images lie 9.9 Å apart. There, at one mean-value k-point, away from Γ, VASP relaxed 13 defect structures with PBEsol, and then, with r²SCAN, the best at each charge that the defect held. A relaxation stops, often at its first step in the second functional, once it is predicted to gain under 4 meV more in the first or 8 meV in the second, and that gain is counted. One that runs out of steps may have up to 50 meV left. The size correction (after Kumagai and Oba) uses a static permittivity of 4.9 to 6.6 by axis. Of two sites it is on the one that is lowest at a charge of +2, by 0.42 eV in PBEsol. Its other charges were started only there, and on another site its levels may differ.", "Aligned by the mean electrostatic potential, HSE06's valence-band top lies 0.95 eV below r²SCAN's, and its conduction-band bottom 0.72 eV above r²SCAN's, whose gap is 1.63 eV with the supercell's settings. Unless it is said below, a deep level stays put while those edges move, so its depth changes by that edge's shift.", "At a charge of 0, its nearest Se (at first 1.66 Å away) moves about 0.35 Å inwards, and its nearest Pd (at first 2.01 Å away) moves about 0.25 Å inwards. At a charge of −1, with one unpaired electron and 73% of the atoms' spin on one Pd, its nearest Se (at first 1.66 Å away) moves about 0.35 Å inwards, and its nearest Pd (at first 2.01 Å away) moves about 0.3 Å inwards.", "By these energies the crystal can't form from O₂ at 1000 K and 1 bar (−1.10 eV for O), so, of the growths that its competing phases allow, the one that needs the least of that gas is taken, whether or not it is the best. These energies put the crystal 77 meV per atom above its competing phases of other formulas, so it is taken as level with them, which narrows the chemical potentials' range or fixes them.", "At a charge of −1 the defect can capture a hole from the valence-band top, which frees 2.25 eV. The atoms then move, by 2.4 amu^½ Å in mass-weighted distance, and give 0.50 eV to phonons, so the emission peaks at 1.75 eV. Of that relaxation, 0.14 eV is the correction for the cell's size, mostly for the ions' polarisation beyond it. The motion and its forces are only those within the cell. By the forces that set off that motion, the phonons' mean energy is 56 meV, and so the Huang–Rhys factor is 8.9. That makes the band 0.39 eV wide at half its height in the cold, and 0.44 eV at 300 K. The two states' parabolas cross 1.5 eV up, which is the classical barrier to capture without light. Any error in HSE06's gap passes into these energies. Stiff modes rule the phonons' mean energy, so the Huang–Rhys factor is a lower bound. In our tests in GaN, this method's emission peaks were 0.15 to 0.9 eV too low.", "At a charge of +2, the Se that has lost its O may regain a fourth bond by sharing an anion from nearby. Two thirds of such vacancies relaxed to that form in our runs, but no starting structure had it, and this one may have missed it. Of eight that missed it and were repeated in a larger supercell, two reached it there, in zircon-type YVO₄ and ScVO₄, and their energies fell by 1.7 and 1.0 eV. So here the energy at +2 may be too high, and a level too low or missing.", "With the Fermi level at the valence-band top, the formation energy is 7.90 eV at a charge of −2. By these runs that charge is never stable, and in a larger cell the defect may not keep it.", "With the Fermi level less than 0.21 eV below the conduction-band bottom its energy is below zero, so it would form until it had pushed the Fermi level back. No growth is in equilibrium with so unstable a crystal. Its own atoms' chemical potentials are on average 0.08 eV higher than those that are used, and one element's may be many times that, which would shift the formation energies, but not the levels.", "The remaining notes are on the crystal's structure and ground state.", "Learned potentials relaxed some other structures of this formula and put them higher, and DFT didn't calculate them, so one may still be lower."]}, "run_times": {"this_property": ["Our DFT code, r²SCAN single point (12 atoms, 48 k-points): 10 s on 4 vCPUs (Intel Xeon Platinum 8488C).", "Our DFT code, HSE06 single point with band energies (12 atoms, 48 k-points, bands at 6 k-points): 73 s on 16 vCPUs (AMD EPYC).", "Our DFT code, r²SCAN single point with band energies (12 atoms, 108 k-points, bands at 4 k-points): 9 s on 4 vCPUs (AMD EPYC).", "Our DFT code, r²SCAN DFPT Γ-point phonons, permittivity and Born charges with their ground state (12 atoms, 96 k-points, further k-points of its own for the field's response): 41 s on 16 vCPUs (Intel Xeon).", "pydefect, finite-size charge corrections, 13 runs: 2 to 3 s each on 4 vCPUs, summing to 29 s.", "Its runs, timed or not, include those on the perfect crystal, and any on an element, but not those behind its hull of competing phases."]}}